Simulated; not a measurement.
{"formula": "AgNbTe2", "space_group": "Cm", "property": "optical response and colour of a metal", "method": {"name": "r²SCAN+rVV10", "program": "dft", "known_error": "In our tests on 21 metals, its reflectance near 633 nm missed the measured one by 4 percentage points in the median, but by 19 to 28 in copper, TiN and AuAl₂, and in an earlier test by 38 in VN."}, "notes": ["The spectrum is that of independent particles, without local fields or spin–orbit coupling. The free electrons' damping isn't calculated, but taken as 0.1 eV. The transitions between bands are smeared by 0.1 eV, and their lifetimes, which would smooth peaks and dips, are left out.", "A reflectance is a flat surface's at normal incidence, and the colour is that of its mirror reflection in daylight. They and ε are means over polarisations. The film is free-standing and has that mean ε, and the sunlight is AM1.5G. The sphere is far smaller than the wavelength, and a value for a range is a mean over photon energy.", "r²SCAN+rVV10 puts the filled d bands of Ag too high, so any transitions from them begin too low, in a true metal by some tenths of an eV.", "The lowest plasmon is taken as the first energy at which ε₁ rises through zero with an ε₂ under 2, or under 5 if that zero is sharp. The strongest peak of energy loss can lie far higher. Over 8 eV ε₁ often grazes zero, so the plasmon can be many eV wide, and another zero could have counted. Its energy hasn't been tested against measurement.", "The remaining notes are on the crystal's structure and ground state.", "r²SCAN+rVV10 puts Cu's and Ag's filled d levels too high, so such a compound's gap is typically 0.6 to 1.1 eV too narrow, and can close."], "structure": {"cell": {"a": 16.88, "b": 3.675, "c": 6.677, "beta": 108.75}, "sites": [["Ag", "2a", 0, 0, 0], ["Ag", "2a", 0.0146, 0, 0.5909], ["Nb", "2a", 0.2376, 0, 0.6185], ["Nb", "2a", 0.7506, 0, 0.2671], ["Te", "2a", 0.1571, 0, 0.9513], ["Te", "2a", 0.3732, 0, 0.4751], ["Te", "2a", 0.6115, 0, 0.3986], ["Te", "2a", 0.8343, 0, 0.9412]], "relaxed_in": "r²SCAN+rVV10", "starting_structure": "a calculated one from the Alexandria database"}, "values": {"unscreened_plasma_energy_of_free_electrons_eV": 1.67, "least_unscreened_plasma_energy_over_polarisations_eV": 0.87, "polarisation_of_plasmon_and_onset": "in the direction in which the crystal conducts best", "lowest_plasmon_eV": 16.96, "interband_onset_eV": null, "reflectance_percent": {"450 nm": 41, "550 nm": 39, "633 nm": 39, "650 nm": 40}, "permittivity_at_633_nm": {"ε1": 11, "ε2": 11}, "interband_ε2": {"0.5 eV": 14, "0.75 eV": 13, "1 eV": 10, "1.25 eV": 7.0, "1.5 eV": 9.4, "2 eV": 10, "3 eV": 13, "5 eV": 11}, "colour_CIELAB": {"L*": 69, "a*": 0, "b*": -2, "C*": 2}, "sunlight_absorbed_by_an_opaque_piece_percent": 59, "daylight_through_a_10_nm_film_percent": 35, "width_of_hyperbolic_range_eV": 0.0, "absorption_of_a_small_sphere_in_water_um2_per_um3": {"400 to 700 nm": 9.5, "700 to 1350 nm": 4.1}, "mean_interband_ε2_from_800_to_2500_nm": 10}, "ground_state": {"method": "r²SCAN+rVV10", "program": "dft", "energy_above_hull_meV_per_atom": 93, "magnetic_order": "none"}, "notes_on_the_results": {"notes": ["The free electrons' plasma energy is 1.67 eV (2.3 along b, 1.5 at 37° from c and 0.9 at 18° from a). The plasmon is given for light polarised in the direction in which the crystal conducts best. That polarisation's ε₁ first rises through zero at 0.67 eV, but with an ε₂ of 25 that is too damped to count as a plasmon. The lowest zero that is sharp, or has little loss, is the plasmon at 16.96 eV.", "Up to 8 eV, the mean ε₂ of the transitions between bands has a local peak of 16 at 4.0 eV. For light polarised in the direction in which the crystal conducts best, the ε₂ of the transitions between bands is already over 1 at 0.3 eV, the lowest energy that is looked at, so no onset is given. A clear window, in which it stays under 1 just above the plasmon, is looked for only where the plasmon lies under 5 eV.", "At 633 nm, depending on the polarisation, the reflectance runs from 38 to 42%, a contrast of 4 points.", "The absorption of a small sphere of it in water has no strong, clear peak between 0.5 and 5 eV, but rises to 51 μm² per μm³ by 5 eV. The sphere's plasmon needs ε₁ near −3.5 and a small ε₂.", "From 7.35 eV to 8 eV, the highest that is looked at, ε₁ is negative for one polarisation and positive for another, and that is the widest of several such stretches. But to count as hyperbolic it has to be larger in size than ε₂ in both, and no such range is 0.05 eV wide. Within that stretch it comes nearest at 7.76 eV, where ε is −2.5 + 4.3i perpendicular to the bc plane and 0.15 + 4.8i along b."]}, "run_times": {"this_property": ["r²SCAN+rVV10 single point with independent-particle optics (8 atoms, 405 k-points, 130 bands, k·p interpolation between the k-points): 82 s on 16 vCPUs (Intel Xeon)."]}}